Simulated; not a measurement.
{"formula": "YRhSi", "space_group": "Pnma", "property": "plasma frequency and Fermi velocity", "method": {"name": "r²SCAN", "program": "The DFT code and BoltzTraP2 26.3.1", "known_error": "In our tests on 28 metals, its plasma frequencies missed the measured ones by 13% in the median and were mostly too high, most of all in the magnets Fe and FeSn, at 1.7 and 2.6 times the measured."}, "notes": ["BoltzTraP2 interpolated the bands from 425 irreducible k-points. The sums over the Fermi surface are at 300 K, without spin–orbit coupling. The plasma frequency is Drude's, unscreened. All electrons are taken to have one mean free path λ, which isn't calculated. Correlations that make electrons heavier are left out."], "values": {"plasma_frequency_eV": 3.0, "rms_fermi_velocity_1e5_m_per_s": 3.88, "resistivity_times_mean_free_path_1e-16_ohm_m2": 22.1, "lowest_plasma_frequency_eV": 2.5, "highest_plasma_frequency_eV": 3.55, "resistivity_times_mean_free_path_along_best_axis_1e-16_ohm_m2": 15.5, "resistivity_times_mean_free_path_along_worst_axis_1e-16_ohm_m2": 29.1}, "structure": {"cell": {"a": 6.895, "b": 4.229, "c": 7.399}, "sites": [["Y", "4c", -0.0001, 0.25, 0.1907], ["Rh", "4c", 0.3477, 0.25, 0.9317], ["Si", "4c", 0.2025, 0.25, 0.6027]], "relaxed_in": "r²SCAN", "starting_structure": "a calculated one from the Materials Project"}, "ground_state": {"method": "r²SCAN", "program": "dft", "energy_above_hull_meV_per_atom": 0, "magnetic_order": "none"}, "notes_on_the_results": {"notes": ["The plasma frequency is 3.55 eV along b, 2.85 along c and 2.50 along a, with a root mean square of 3.00.", "The resistivity times λ is 15.5 × 10⁻¹⁶ Ω m² along b, 27.2 along c and 29.1 along a, with a harmonic mean of 22.1."]}, "run_times": {"this_property": ["r²SCAN single point with band energies, 5 runs (12 atoms, 224 k-points): from 9 s (bands at 72 k-points) to 25 s (bands at 425 k-points) on 16 vCPUs, summing to 85 s.", "BoltzTraP2, band interpolation and Boltzmann transport, 3 runs (12 atoms, 8 bands): from 3 s (72 irreducible k-points) to 4 s (425 irreducible k-points) on 4 vCPUs (AMD EPYC), summing to 10 s.", "Together these used 23 vCPU-minutes."]}}